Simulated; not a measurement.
{"series": "on hydroxylated bixbyite In₂O₃(111), with 3.4 bridging OH per nm²: a precursor of Zr binds at O–H and loses NMe₂ as HNMe₂", "what_changes": "the rest of the precursor", "about": "These values are gathered from the members' own records, and the series may have further members that aren't given here. A pair of members is compared in the methods that have both. The methods disagree on it if two put it in opposite orders, each by more than any stated margin, and it's otherwise too close to tell if one is within that margin. Signs are counted likewise. A percentage is null where the mean size is within the margin. Agreement between methods doesn't show that they're right.", "quantities": [{"quantity": "the barrier from the lowest earlier minimum on the surface to the saddle, in eV", "methods_and_checks": ["Plane-wave PAW DFT on slabs in the DFT code, with no zero-point terms. A learned potential proposed the structures, r²SCAN+rVV10 converged them, and any other method is a single point on those. This sort of step missed our check against measurements. Against 4 measured apparent activation energies, of silanes with silica's OH and of water with Al–CH₃, with zero-point terms added, r²SCAN+rVV10 was off by 0.27 eV on average (31% of their mean size), and too low in 2. On the same structures the error was 0.26 eV (30%) in HSE06-D3(BJ), 0.28 eV (33%) in rev-vdW-DF2, 0.48 eV (56%) in RPBE. Of 5 differences over 0.3 eV between those cases, r²SCAN+rVV10 had the right sign in 3, and was off by 0.45 eV (55%) on average. One reference was measured in supercritical CO₂, and one is our slope through two measured rates. No barrier of a metal precursor, or on a nitride, was checked. As a rough test of energies, one molecule's ligand exchanges in r²SCAN+rVV10 released this share of a whole cycle's measured heat, which includes the film's condensation: 72% for Al₂O₃. RPBE has no dispersion term, so can put a state that dispersion binds, as it does a large adsorbed molecule, far too high. The methods' agreement is therefore also counted without it."], "members": [{"member": "Zr(NMe₂)₄", "note": "Its own record lists a doubt. DFT also found a path with no barrier, whose end or products lie higher.", "r²SCAN+rVV10": 0.06, "HSE06-D3(BJ)": 0.09, "rev-vdW-DF2": 0.05, "RPBE": 0.25}, {"member": "ZrCp(NMe₂)₃", "note": "Its own record lists a doubt. Its largest rise ends at a product far above its lowest.", "r²SCAN+rVV10": 0.05, "HSE06-D3(BJ)": 0.07, "rev-vdW-DF2": 0.01, "RPBE": -0.01}], "agreement": {"margin": 0.03, "all methods but RPBE": {"on_each_member's_sign": {"agree": 1, "disagree": 0, "too_close_to_tell": 1}, "on_each_pair's_order": {"agree": 0, "disagree": 0, "too_close_to_tell": 1}}, "all methods": {"on_each_member's_sign": {"agree": 1, "disagree": 0, "too_close_to_tell": 1}, "on_each_pair's_order": {"agree": 0, "disagree": 0, "too_close_to_tell": 1}}, "HSE06-D3(BJ) against r²SCAN+rVV10": {"on_each_member's_sign": {"agree": 2, "disagree": 0}, "on_each_pair's_order": {"agree": 0, "disagree": 0, "too_close_to_tell": 1}, "mean_difference": 0.025, "mean_absolute_difference_as_percent_of_the_mean_size": 45.5, "mean_absolute_difference_in_changes_between_members_as_percent_of_their_mean_size": null}, "rev-vdW-DF2 against r²SCAN+rVV10": {"on_each_member's_sign": {"agree": 1, "disagree": 0, "too_close_to_tell": 1}, "on_each_pair's_order": {"agree": 0, "disagree": 0, "too_close_to_tell": 1}, "mean_difference": -0.025, "mean_absolute_difference_as_percent_of_the_mean_size": 45.5, "mean_absolute_difference_in_changes_between_members_as_percent_of_their_mean_size": null}, "RPBE against r²SCAN+rVV10": {"on_each_member's_sign": {"agree": 1, "disagree": 0, "too_close_to_tell": 1}, "on_each_pair's_order": {"agree": 0, "disagree": 0, "too_close_to_tell": 1}, "mean_difference": 0.065, "mean_absolute_difference_as_percent_of_the_mean_size": 227.3, "mean_absolute_difference_in_changes_between_members_as_percent_of_their_mean_size": null}}}, {"quantity": "the largest rise on the whole way from the reactants to the products, any desorption included, in eV", "methods_and_checks": ["Plane-wave PAW DFT on slabs in the DFT code, with no zero-point terms. A learned potential proposed the structures, r²SCAN+rVV10 converged them, and any other method is a single point on those. This sort of step missed our check against measurements. Against 4 measured apparent activation energies, of silanes with silica's OH and of water with Al–CH₃, with zero-point terms added, r²SCAN+rVV10 was off by 0.27 eV on average (31% of their mean size), and too low in 2. On the same structures the error was 0.26 eV (30%) in HSE06-D3(BJ), 0.28 eV (33%) in rev-vdW-DF2, 0.48 eV (56%) in RPBE. Of 5 differences over 0.3 eV between those cases, r²SCAN+rVV10 had the right sign in 3, and was off by 0.45 eV (55%) on average. One reference was measured in supercritical CO₂, and one is our slope through two measured rates. No barrier of a metal precursor, or on a nitride, was checked. As a rough test of energies, one molecule's ligand exchanges in r²SCAN+rVV10 released this share of a whole cycle's measured heat, which includes the film's condensation: 72% for Al₂O₃. RPBE has no dispersion term, so can put a state that dispersion binds, as it does a large adsorbed molecule, far too high. The methods' agreement is therefore also counted without it."], "members": [{"member": "Zr(NMe₂)₄", "note": "Its own record lists a doubt. DFT also found a path with no barrier, whose end or products lie higher.", "r²SCAN+rVV10": 0.77, "HSE06-D3(BJ)": 0.71, "rev-vdW-DF2": 0.7, "RPBE": 0.65}, {"member": "ZrCp(NMe₂)₃", "note": "Its own record lists a doubt. Its largest rise ends at a product far above its lowest.", "r²SCAN+rVV10": 0.96, "HSE06-D3(BJ)": 0.87, "rev-vdW-DF2": 0.83, "RPBE": 1.33}], "agreement": {"margin": 0.03, "all methods but RPBE": {"on_each_member's_sign": {"agree": 2, "disagree": 0}, "on_each_pair's_order": {"agree": 1, "disagree": 0}}, "all methods": {"on_each_member's_sign": {"agree": 2, "disagree": 0}, "on_each_pair's_order": {"agree": 1, "disagree": 0}}, "HSE06-D3(BJ) against r²SCAN+rVV10": {"on_each_member's_sign": {"agree": 2, "disagree": 0}, "on_each_pair's_order": {"agree": 1, "disagree": 0}, "mean_difference": -0.075, "mean_absolute_difference_as_percent_of_the_mean_size": 8.7, "mean_absolute_difference_in_changes_between_members_as_percent_of_their_mean_size": 15.8}, "rev-vdW-DF2 against r²SCAN+rVV10": {"on_each_member's_sign": {"agree": 2, "disagree": 0}, "on_each_pair's_order": {"agree": 1, "disagree": 0}, "mean_difference": -0.1, "mean_absolute_difference_as_percent_of_the_mean_size": 11.6, "mean_absolute_difference_in_changes_between_members_as_percent_of_their_mean_size": 31.6}, "RPBE against r²SCAN+rVV10": {"on_each_member's_sign": {"agree": 2, "disagree": 0}, "on_each_pair's_order": {"agree": 1, "disagree": 0}, "mean_difference": 0.125, "mean_absolute_difference_as_percent_of_the_mean_size": 28.3, "mean_absolute_difference_in_changes_between_members_as_percent_of_their_mean_size": 257.9}}}, {"quantity": "the saddle's energy from the gas, in eV", "methods_and_checks": ["Plane-wave PAW DFT on slabs in the DFT code, with no zero-point terms. A learned potential proposed the structures, r²SCAN+rVV10 converged them, and any other method is a single point on those. This sort of step missed our check against measurements. Against 4 measured apparent activation energies, of silanes with silica's OH and of water with Al–CH₃, with zero-point terms added, r²SCAN+rVV10 was off by 0.27 eV on average (31% of their mean size), and too low in 2. On the same structures the error was 0.26 eV (30%) in HSE06-D3(BJ), 0.28 eV (33%) in rev-vdW-DF2, 0.48 eV (56%) in RPBE. Of 5 differences over 0.3 eV between those cases, r²SCAN+rVV10 had the right sign in 3, and was off by 0.45 eV (55%) on average. One reference was measured in supercritical CO₂, and one is our slope through two measured rates. No barrier of a metal precursor, or on a nitride, was checked. As a rough test of energies, one molecule's ligand exchanges in r²SCAN+rVV10 released this share of a whole cycle's measured heat, which includes the film's condensation: 72% for Al₂O₃. RPBE has no dispersion term, so can put a state that dispersion binds, as it does a large adsorbed molecule, far too high. The methods' agreement is therefore also counted without it."], "members": [{"member": "Zr(NMe₂)₄", "note": "Its own record lists a doubt. DFT also found a path with no barrier, whose end or products lie higher.", "r²SCAN+rVV10": -2.22, "HSE06-D3(BJ)": -2.23, "rev-vdW-DF2": -1.75, "RPBE": 0.65}, {"member": "ZrCp(NMe₂)₃", "note": "Its own record lists a doubt. Its largest rise ends at a product far above its lowest.", "r²SCAN+rVV10": -1.67, "HSE06-D3(BJ)": -1.69, "rev-vdW-DF2": -1.2, "RPBE": 1.32}], "agreement": {"margin": 0.03, "all methods but RPBE": {"on_each_member's_sign": {"agree": 2, "disagree": 0}, "on_each_pair's_order": {"agree": 1, "disagree": 0}}, "all methods": {"on_each_member's_sign": {"agree": 0, "disagree": 2}, "on_each_pair's_order": {"agree": 1, "disagree": 0}}, "HSE06-D3(BJ) against r²SCAN+rVV10": {"on_each_member's_sign": {"agree": 2, "disagree": 0}, "on_each_pair's_order": {"agree": 1, "disagree": 0}, "mean_difference": -0.015, "mean_absolute_difference_as_percent_of_the_mean_size": 0.8, "mean_absolute_difference_in_changes_between_members_as_percent_of_their_mean_size": 1.8}, "rev-vdW-DF2 against r²SCAN+rVV10": {"on_each_member's_sign": {"agree": 2, "disagree": 0}, "on_each_pair's_order": {"agree": 1, "disagree": 0}, "mean_difference": 0.47, "mean_absolute_difference_as_percent_of_the_mean_size": 24.2, "mean_absolute_difference_in_changes_between_members_as_percent_of_their_mean_size": 0.0}, "RPBE against r²SCAN+rVV10": {"on_each_member's_sign": {"agree": 0, "disagree": 2}, "on_each_pair's_order": {"agree": 1, "disagree": 0}, "mean_difference": 2.93, "mean_absolute_difference_as_percent_of_the_mean_size": 150.6, "mean_absolute_difference_in_changes_between_members_as_percent_of_their_mean_size": 21.8}}}, {"quantity": "the adsorption energy, in eV", "methods_and_checks": ["Plane-wave PAW DFT on slabs in the DFT code, with no zero-point terms. A learned potential proposed the structures, r²SCAN+rVV10 converged them, and any other method is a single point on those. This sort of step missed our check against measurements. Against 4 measured apparent activation energies, of silanes with silica's OH and of water with Al–CH₃, with zero-point terms added, r²SCAN+rVV10 was off by 0.27 eV on average (31% of their mean size), and too low in 2. On the same structures the error was 0.26 eV (30%) in HSE06-D3(BJ), 0.28 eV (33%) in rev-vdW-DF2, 0.48 eV (56%) in RPBE. Of 5 differences over 0.3 eV between those cases, r²SCAN+rVV10 had the right sign in 3, and was off by 0.45 eV (55%) on average. One reference was measured in supercritical CO₂, and one is our slope through two measured rates. No barrier of a metal precursor, or on a nitride, was checked. As a rough test of energies, one molecule's ligand exchanges in r²SCAN+rVV10 released this share of a whole cycle's measured heat, which includes the film's condensation: 72% for Al₂O₃. RPBE has no dispersion term, so can put a state that dispersion binds, as it does a large adsorbed molecule, far too high. The methods' agreement is therefore also counted without it."], "members": [{"member": "Zr(NMe₂)₄", "note": "Its own record lists a doubt. In its adsorbed state a bond of the surface's own has already changed.", "r²SCAN+rVV10": -2.28, "HSE06-D3(BJ)": -2.33, "rev-vdW-DF2": -1.8, "RPBE": 0.4}, {"member": "ZrCp(NMe₂)₃", "note": "Its own record lists a doubt. In its adsorbed state a bond of the surface's own has already changed. Its largest rise ends at a product far above its lowest.", "r²SCAN+rVV10": -1.71, "HSE06-D3(BJ)": -1.76, "rev-vdW-DF2": -1.21, "RPBE": 1.33}], "agreement": {"margin": 0.03, "all methods but RPBE": {"on_each_member's_sign": {"agree": 2, "disagree": 0}, "on_each_pair's_order": {"agree": 1, "disagree": 0}}, "all methods": {"on_each_member's_sign": {"agree": 0, "disagree": 2}, "on_each_pair's_order": {"agree": 1, "disagree": 0}}, "HSE06-D3(BJ) against r²SCAN+rVV10": {"on_each_member's_sign": {"agree": 2, "disagree": 0}, "on_each_pair's_order": {"agree": 1, "disagree": 0}, "mean_difference": -0.05, "mean_absolute_difference_as_percent_of_the_mean_size": 2.5, "mean_absolute_difference_in_changes_between_members_as_percent_of_their_mean_size": 0.0}, "rev-vdW-DF2 against r²SCAN+rVV10": {"on_each_member's_sign": {"agree": 2, "disagree": 0}, "on_each_pair's_order": {"agree": 1, "disagree": 0}, "mean_difference": 0.49, "mean_absolute_difference_as_percent_of_the_mean_size": 24.6, "mean_absolute_difference_in_changes_between_members_as_percent_of_their_mean_size": 3.5}, "RPBE against r²SCAN+rVV10": {"on_each_member's_sign": {"agree": 0, "disagree": 2}, "on_each_pair's_order": {"agree": 1, "disagree": 0}, "mean_difference": 2.86, "mean_absolute_difference_as_percent_of_the_mean_size": 143.4, "mean_absolute_difference_in_changes_between_members_as_percent_of_their_mean_size": 63.2}}}, {"quantity": "the reaction energy, in eV", "methods_and_checks": ["Plane-wave PAW DFT on slabs in the DFT code, with no zero-point terms. A learned potential proposed the structures, r²SCAN+rVV10 converged them, and any other method is a single point on those. This sort of step missed our check against measurements. Against 4 measured apparent activation energies, of silanes with silica's OH and of water with Al–CH₃, with zero-point terms added, r²SCAN+rVV10 was off by 0.27 eV on average (31% of their mean size), and too low in 2. On the same structures the error was 0.26 eV (30%) in HSE06-D3(BJ), 0.28 eV (33%) in rev-vdW-DF2, 0.48 eV (56%) in RPBE. Of 5 differences over 0.3 eV between those cases, r²SCAN+rVV10 had the right sign in 3, and was off by 0.45 eV (55%) on average. One reference was measured in supercritical CO₂, and one is our slope through two measured rates. No barrier of a metal precursor, or on a nitride, was checked. As a rough test of energies, one molecule's ligand exchanges in r²SCAN+rVV10 released this share of a whole cycle's measured heat, which includes the film's condensation: 72% for Al₂O₃. RPBE has no dispersion term, so can put a state that dispersion binds, as it does a large adsorbed molecule, far too high. The methods' agreement is therefore also counted without it."], "members": [{"member": "Zr(NMe₂)₄", "note": "Its own record lists a doubt.", "r²SCAN+rVV10": -1.95, "HSE06-D3(BJ)": -1.98, "rev-vdW-DF2": -1.52, "RPBE": 0.33}, {"member": "ZrCp(NMe₂)₃", "note": "Its own record lists a doubt. Its largest rise ends at a product far above its lowest.", "r²SCAN+rVV10": -2.0, "HSE06-D3(BJ)": -2.12, "rev-vdW-DF2": -1.48, "RPBE": 0.22}], "agreement": {"margin": 0.03, "all methods but RPBE": {"on_each_member's_sign": {"agree": 2, "disagree": 0}, "on_each_pair's_order": {"agree": 0, "disagree": 1}}, "all methods": {"on_each_member's_sign": {"agree": 0, "disagree": 2}, "on_each_pair's_order": {"agree": 0, "disagree": 1}}, "HSE06-D3(BJ) against r²SCAN+rVV10": {"on_each_member's_sign": {"agree": 2, "disagree": 0}, "on_each_pair's_order": {"agree": 1, "disagree": 0}, "mean_difference": -0.075, "mean_absolute_difference_as_percent_of_the_mean_size": 3.8, "mean_absolute_difference_in_changes_between_members_as_percent_of_their_mean_size": 180.0}, "rev-vdW-DF2 against r²SCAN+rVV10": {"on_each_member's_sign": {"agree": 2, "disagree": 0}, "on_each_pair's_order": {"agree": 0, "disagree": 1}, "mean_difference": 0.475, "mean_absolute_difference_as_percent_of_the_mean_size": 24.1, "mean_absolute_difference_in_changes_between_members_as_percent_of_their_mean_size": 180.0}, "RPBE against r²SCAN+rVV10": {"on_each_member's_sign": {"agree": 0, "disagree": 2}, "on_each_pair's_order": {"agree": 1, "disagree": 0}, "mean_difference": 2.25, "mean_absolute_difference_as_percent_of_the_mean_size": 113.9, "mean_absolute_difference_in_changes_between_members_as_percent_of_their_mean_size": 120.0}}}]}